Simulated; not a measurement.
{"formula": "Sc2NS", "space_group": "P6_3/mmc", "property": "Bader charges", "method": {"name": "r²SCAN, with Bader's analysis of the density", "program": "our DFT code", "known_error": "In our tests on over 100 crystals, our DFT code's and VASP's mean charges of an element differed by 0.01 e in the median, and by about 0.3 e at most, in perchlorates, where our DFT code's match a calculation with all the electrons."}, "notes": ["A Bader charge is not an oxidation state: in a salt it's usually smaller, and in an alloy it also counts how the atoms share the space.", "Our own script averages the atoms' charges, and gives any maximum of the density on a bond between two like atoms of a non-metal or metalloid to those atoms.", "Electrons between the atoms, as in an electride, count as an atom's unless the density has a maximum there."], "values": {"mean_charges_e": {"Sc": 1.72, "N": -2.0, "S": -1.44}, "mean_basin_volumes_Å3": {"Sc": 9.7, "N": 15.4, "S": 22.5}}, "structure": {"cell": {"a": 3.361, "c": 11.735}, "sites": [["Sc", "4f", "1/3", "2/3", 0.6011], ["N", "2a", 0, 0, 0], ["S", "2c", "1/3", "2/3", 0.25]], "relaxed_in": "r²SCAN", "starting_structure": "a calculated one, made by putting other elements into a structure from the Materials Project or the Crystallography Open Database and relaxing it with the learned potential PET-OMat"}, "ground_state": {"method": "r²SCAN", "program": "our DFT code", "energy_above_hull_meV_per_atom": 36, "magnetic_order": "none"}, "run_times": {"this_property": ["Our DFT code, r²SCAN single point with Bader charges (8 atoms, 1,125 k-points): 10 s on 4 vCPUs (AMD EPYC)."]}}